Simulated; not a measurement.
{"formula": "Ag2ZrTeO6", "space_group": "R-3", "property": "electronic permittivity and Born charges", "method": {"name": "HSE06 perturbation theory, with the ions held, on the structure from r²SCAN", "program": "dft", "known_error": "In our tests of HSE06 on 19 crystals without moments, the electronic permittivity was typically 2% from the measured one, and at worst 35% too low."}, "notes": ["The indices and the reflectance, at normal incidence, hold well below the gap and above the vibrations, and the polarisability is by Clausius and Mossotti's relation. A single permittivity is a mean over directions, and the single index and the reflectance follow from the mean electronic permittivity. The principal indices are listed lowest first, and the birefringence is their spread.", "Tensors have x along a and y in the plane of a and b, and a Born tensor is that of the atom at its site's listed position, with a row for each direction of the field.", "The structure's stability wasn't tested in HSE06.", "The values leave out spin–orbit coupling.", "The remaining notes are on the crystal's structure and ground state.", "r²SCAN puts Cu's and Ag's filled d levels too high, so such a compound's gap is typically 0.8 to 1.5 eV too narrow, and can close."], "structure": {"cell": {"a": 5.553, "c": 13.817}, "sites": [["Ag", "6c", 0, 0, 0.2497], ["Zr", "3a", 0, 0, 0], ["Te", "3b", 0, 0, 0.5], ["O", "18f", 0.0159, 0.438, 0.2467]], "relaxed_in": "r²SCAN", "starting_structure": "a calculated one, made by putting other elements into a structure from the Materials Project or the Crystallography Open Database and relaxing it with the learned potential PET-OMat"}, "values": {"electronic_permittivity": 4.48, "refractive_index": 2.12, "principal_refractive_indices": [2.102, 2.125, 2.125], "birefringence": 0.023, "reflectance_below_the_gap": 0.128, "electronic_polarisability_Å3_per_formula_unit": 15.8, "electronic_permittivity_tensor": [[4.52, 0, 0], [0, 4.52, 0], [0, 0, 4.42]], "born_charges_e": [{"site": "Ag", "mean": 1.36, "tensor": [[1.39, 0.02, 0], [-0.02, 1.39, 0], [0, 0, 1.31]]}, {"site": "Zr", "mean": 6.19, "tensor": [[6.19, -0.51, 0], [0.51, 6.19, 0], [0, 0, 6.18]]}, {"site": "Te", "mean": 6.28, "tensor": [[6.23, 0.35, 0], [-0.35, 6.23, 0], [0, 0, 6.38]]}, {"site": "O", "mean": -2.53, "tensor": [[-2.95, -0.55, 0.99], [-0.59, -2.12, 0.51], [0.99, 0.5, -2.53]]}]}, "ground_state": {"method": "r²SCAN", "program": "dft", "energy_above_hull_meV_per_atom": 2, "magnetic_order": "none"}, "run_times": {"this_property": ["HSE06 single point (10 atoms, 50 k-points): 13 s on 16 vCPUs (AMD EPYC).", "HSE06 DFPT permittivity and Born charges with their ground state (10 atoms, 50 k-points, further k-points of its own for the field's response): 38 s on 16 vCPUs (AMD EPYC).", "Together these used 14 vCPU-minutes."]}}